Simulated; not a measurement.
{"formula": "CaV2O6", "space_group": "C2/m", "property": "the electronic and static permittivities, Born charges and optical vibrations at Γ", "method": {"name": "the dielectric response, starting from the crystal as relaxed in RPBE", "program": "our DFT code", "run_in": "RPBE", "as_run": ["Our DFT code calculated the response to a field and the vibrations at Γ by perturbation theory in RPBE, for the relaxed crystal."], "by_quantity": ["birefringence: RPBE, of the electrons alone, at long wavelengths; in size", "refractive index: RPBE, of the electrons alone, at long wavelengths"], "in_general": "Perturbation theory gives the electronic permittivity and, except in most magnets, the Born charges. Where it can't take the ground state's functional, another stands in. Harmonic vibrations give the ions' part. Against measurements, r²SCAN's electronic permittivity was typically 5% off (HSE06's 2%), at worst 31% high or 66% low, and the top frequency 3%. Across 120 crystals, r²SCAN's static permittivity was typically 4% off below 20, and 21% above. Our DFT code gives the electrons' response and force constants. A repeat uses VASP. Our own scripts take slopes where runs give only forces or Berry phases, impose symmetry and sum rules, find the modes, and apply Gonze and Lee's formulas."}, "notes": ["Our DFT code calculated the response to a field and the vibrations at Γ by perturbation theory in RPBE, for the relaxed crystal."], "values": {"electronic_permittivity": 3.66, "static_permittivity": 13.1, "refractive_index": 1.914, "birefringence": 0.328, "lowest_optical_vibration_at_Γ_in_cm⁻¹": 72, "highest_vibration_at_Γ_without_the_longitudinal_shift_in_cm⁻¹": 962, "highest_vibration_at_Γ_with_the_longitudinal_shift_in_cm⁻¹": 1007}, "structure": {"cell": {"a": 11.043, "b": 3.687, "c": 7.31, "beta": 100.03}, "sites": [["Ca", "2a", 0, 0, 0], ["V", "4i", 0.257, 0, 0.6776], ["O", "4i", 0.1351, 0, 0.7776], ["O", "4i", 0.2355, 0, 0.3976], ["O", "4i", 0.3855, 0, 0.8436]], "relaxed_in": "RPBE", "starting_structure": "a calculated one from the Materials Project"}, "notes_on_the_results": {"notes": ["Electronic permittivity ε∞, with the ions held: 4.36 along b, and from 3.10 to 3.53 in the plane of a and c, with a mean of 3.66. Well below the gap and above the vibrations, the mean gives a refractive index of 1.914, and the birefringence is 0.328.", "Born charges in e, as means over directions: Ca +3.09 (principal values +2.47, +3.31 and +3.49), V +4.11 (principal values +2.89, +3.52 and +5.93), O1 −1.43 (principal values −2.99, −0.80 and −0.51), O2 −2.31 (principal values −4.85, −1.77 and −0.32), O3 −1.92 (principal values −3.55, −1.52 and −0.67).", "Static permittivity, with the ions free and the cell held: 21.6 along b, and from 7.41 to 10.3 in the plane of a and c, with a mean of 13.1. Of the 9.43 that the ions add to the mean, 2.30 comes from the vibration at 284 cm⁻¹ (kinetic energy 81% O and 14% Ca), 2.04 from that at 241 cm⁻¹ (74% O and 26% V) and 1.82 from that at 180 cm⁻¹ (81% Ca and 15% O). The polar vibrations' mean frequency, weighted by what each adds and taken over inverse squares, is 242 cm⁻¹.", "Optical vibrations at Γ, without the longitudinal shift, run from 72 to 962 cm⁻¹, and number 24. The lowest one's kinetic energy is 80% O and 20% V, and the highest one's 80% O and 20% V. With the field that a long polar wave brings, the highest frequency in any direction is 1007 cm⁻¹, and that vibration's kinetic energy is 73% O and 26% V."]}, "run_times": {"this_calculation": ["Our DFT code, RPBE DFPT Γ-point phonons, permittivity and Born charges with their ground state (9 atoms, 108 k-points, 108-point k-mesh for the density and further k-points of its own for the field's response): 21 s on 16 vCPUs (Intel Xeon)."]}}